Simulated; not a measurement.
{"formula": "Gd2V2O7", "space_group": "C2", "property": "electric field gradients and quadrupole couplings", "method": {"name": "r²SCAN+U (U = 1 eV on V)", "program": "dft", "known_error": "In our tests on 74 crystals, none a known magnet or with a U, 83 quadrupole couplings lay typically 10% from the measured ones, but small ones can be far off, and in four salts with nearly degenerate d orbitals Fe's Mössbauer splittings were mostly 1.6 to 3 times too large."}, "notes": ["The gradients are for atoms at rest. Vzz is the tensor's principal value of largest size. A coupling is the size of eQVzz/h, for the isotope's tabulated quadrupole moment Q (Stone, IAEA, INDC(NDS)-0833, 2021). A site's number counts its element's sites in the structure's order.", "Spin–orbit coupling is left out, which can move the gradients at and beside Gd. In our tests it moved some heavy elements' by next to nothing, and Bi's in Bi₂Se₃ by over half.", "The gradient at Gd1 and Gd2 is less sure than the known error says: in our tests on three metals, Gd's was 0.4 to 1.6 times the measured one.", "The gradients are those of the magnetic state, whose order, uneven filling of the orbitals or slight distortion can give a site a gradient or an asymmetry that the structure's symmetry forbids. Where it makes a site's atoms differ, the largest is given. An NQR line leaves out the hyperfine field of that order, which would split it.", "The remaining notes are on the crystal's structure and ground state.", "The crystal's structure is within 0.1 Å of space group C2/m.", "In our tests on oxides, the gap in r²SCAN with a U missed measured ones by 0.5 eV on average, and was about as often too wide as too narrow.", "r²SCAN+U can choose the wrong magnetic order, or give one to a crystal that really has none.", "With a U, an order of the d orbitals can distort a crystal far more than it really does."], "caution": "Some of these results are doubtful; see the notes after them.", "values": {"sites": {"Gd1": {"Vzz_1e21_V_per_m2": -13.8, "asymmetry": 0.98, "isotope": "155Gd", "quadrupole_coupling_size_MHz": 424, "highest_NQR_line_MHz": 244}, "Gd2": {"Vzz_1e21_V_per_m2": 14.0, "asymmetry": 0.66, "isotope": "155Gd", "quadrupole_coupling_size_MHz": 430, "highest_NQR_line_MHz": 230}, "V": {"Vzz_1e21_V_per_m2": 5.11, "asymmetry": 0.82, "Vzz_axis": "at 45° to its shortest bond (to O)", "isotope": "51V", "quadrupole_coupling_size_MHz": 6.43, "highest_NQR_line_MHz": 1.28}, "O1": {"Vzz_1e21_V_per_m2": 2.46, "asymmetry": 0.11, "isotope": "17O", "quadrupole_coupling_size_MHz": 1.52, "highest_NQR_line_MHz": 0.456}, "O2": {"Vzz_1e21_V_per_m2": -2.8, "asymmetry": 0.85, "isotope": "17O", "quadrupole_coupling_size_MHz": 1.73, "highest_NQR_line_MHz": 0.469}, "O3": {"Vzz_1e21_V_per_m2": 2.23, "asymmetry": 0.57, "isotope": "17O", "quadrupole_coupling_size_MHz": 1.38, "highest_NQR_line_MHz": 0.392}, "O4": {"Vzz_1e21_V_per_m2": -3.36, "asymmetry": 0.53, "isotope": "17O", "quadrupole_coupling_size_MHz": 2.08, "highest_NQR_line_MHz": 0.596}}}, "structure": {"cell": {"a": 6.91, "b": 9.417, "c": 5.131, "beta": 101.19}, "sites": [["Gd", "2a", 0, 0, 0], ["Gd", "2a", 0, 0.3843, 0], ["V", "4c", 0.236, 0.6909, 0.4077], ["O", "2b", 0, 0.6897, 0.5], ["O", "4c", 0.0931, 0.1941, 0.2782], ["O", "4c", 0.2339, 0.5359, 0.2084], ["O", "4c", 0.236, 0.8526, 0.2179]], "relaxed_in": "r²SCAN+U (U = 1 eV on V)", "starting_structure": "a calculated one from the Alexandria database"}, "ground_state": {"method": "r²SCAN+U", "program": "dft", "energy_above_hull_meV_per_atom": 114, "magnetic_order": "ferrimagnetic", "kind_of_order_is_decided_in_this_method": false}, "notes_on_the_results": {"notes": ["By Löwdin's projections, V's d orbitals hold 3.24 electrons, and dxy + dx²−y² − (dxz + dyz)/2 − dz² is +0.34, with z along the axis of Vzz. These counts move charge from anions to cations, so they compare only between sites with like neighbours, and to about 0.03 electron. A positive imbalance makes Vzz more positive, but uneven p orbitals, which aren't counted, often outweigh it.", "Where the asymmetry is near 1, Vzz's sign and axis say little.", "The remaining notes are on the crystal's structure and ground state.", "The crystal's relaxation began in space group C2/m with 11 atoms in the primitive cell, and didn't keep that symmetry.", "Another structure of this formula, one from the Materials Project in space group Fd-3m, lies 53 meV per atom below the crystal.", "The magnetic order is undecided, since the lowest states are too close to rank with confidence.", "The gap depends on the order: in r²SCAN+U and on the same k-points, another state, with opposed spins and no net moment, has a gap that is 0.16 eV wider.", "The electrons with a U may settle in several states, and this is the lowest that a search found in this cell."]}, "run_times": {"this_property": ["r²SCAN+U single point with electric field gradients (11 atoms, 240 k-points, spin-polarised): 55 s on 16 vCPUs (AMD EPYC).", "r²SCAN+U single point (11 atoms, 240 k-points, spin-polarised): 54 s on 16 vCPUs (AMD EPYC).", "Together these used 29 vCPU-minutes."]}}